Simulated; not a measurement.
{"formula": "YCu2Ge2", "space_group": "I4/mmm", "property": "pair of antisites", "of": {"defect": "Cu and Ge on each other's sites", "charge": 0}, "method": {"name": "r²SCAN supercell, relaxed in a fixed cell", "program": "dft", "known_error": "It wasn't checked against measurement; in our tests larger cells changed it by up to 0.52 eV, and may change it by more where the two atoms aren't neighbours or leave their sites."}, "notes": ["Two nearby atoms of unlike elements, from among Cu, Ge and Y, were exchanged in a supercell of 60 atoms that repeats every 10.3 Å, and all atoms were relaxed in the fixed cell."], "values": {"energy_to_exchange_two_nearby_atoms_eV": 1.56}, "structure": {"cell": {"a": 4.033, "c": 10.257}, "sites": [["Y", "2a", 0, 0, 0], ["Cu", "4d", 0, 0.5, 0.25], ["Ge", "4e", 0, 0, 0.3805]], "relaxed_in": "r²SCAN", "starting_structure": "a calculated one from the Materials Project"}, "ground_state": {"method": "r²SCAN", "program": "dft", "energy_above_hull_meV_per_atom": 0, "magnetic_order": "none"}, "notes_on_the_results": {"notes": ["The cheapest pair that stays exchanged is Cu–Ge (2.42 Å), whose exchange takes 1.56 eV.", "The mean distance to the atoms that were nearest to each site goes from 2.42 to 2.51 Å with Ge on Cu's site (3 Ge and 1 Cu, which end at 2.30 to 2.60 Å) and from 2.43 to 2.39 Å with Cu on Ge's site (2 Ge and 3 Cu, which end at 2.28 to 2.48 Å).", "A learned potential (PET-OMat) gave DFT its first guesses, and found no other low minimum by pushing the atoms around this pair, leaving aside any in which it goes back. Also relaxed: Cu–Y (5.19 Å) from its first guess, 3.52 eV higher; Cu–Y (5.19 Å) from a pushed guess, 3.58 eV higher; Ge–Y (3.90 Å), 4.70 eV higher. Part of that comparison is only on the relaxation's coarser k-points. Cu–Y (3.26 Å) and Ge–Y (3.10 Å) don't count, since on relaxing one of the two atoms goes back to its own site."]}, "run_times": {"this_property": ["The learned potential PET-OMat, relaxations of a supercell with an antisite pair, 2 runs (60 atoms): 37 s (2 defect positions) and 58 s (3 defect positions) on 16 vCPUs.", "r²SCAN relaxation in a fixed cell, 8 runs (60 atoms, 16 k-points): from 57 s (4 steps) to 3.3 min (18 steps) on 16 vCPUs, summing to 12 min.", "r²SCAN single point, 15 runs (60 atoms): from 47 s (16 k-points, spin-polarised) to 5.6 min (144 k-points) on 16 vCPUs (AMD EPYC), summing to 34 min.", "r²SCAN single point, 2 runs (5 atoms): 6 s (192 k-points) and 16 s (1,728 k-points) on 4 vCPUs (AMD EPYC).", "Together these used 13 vCPU-hours.", "Its runs, timed or not, include those on the perfect crystal."]}}